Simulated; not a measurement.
{"material": "TiCr₂ on Si(110)", "family": "metallic compounds on silicon and germanium", "design": {"semiconductor": "Si", "face": "(110)", "contact": "TiCr2"}, "name": "TiCr₂ on Si(110)", "semiconductor": "Si", "semiconductor_face": "(110)", "contact": "TiCr2", "contact_structure": "relaxed from COD 1525361", "contact_space_group": "P6_3/mmc", "spin": "none, so any magnetic order is left out", "terminating_element": null, "segregated_element": null, "method": "Periodic cells of alternating semiconductor and contact, each with two interfaces and its own orientation of the contact, which takes the strain. The learned potential PET-MAD chose each cell's endings and arrangement. Our DFT code then relaxed all but the semiconductor's middle in r²SCAN (PAW, 480 eV). A barrier joins r²SCAN's Fermi level to the bulk's HSE06 band edges through the electrostatic potential in that middle, with spin–orbit coupling in the valence edge. It and the interface energy are means of the cell's two interfaces. The interface energy is against the bulk semiconductor and the strained contact, whose strain energy is the learned potential's, at the chemical potentials given, which are in the middle of any range that is left free, and against the pure element for any added atoms. That with no reservoir has each cell at the potentials that favour it least, of those that the two crystals allow. A relaxation has settled once its forces are under 0.12 eV/Å and the next step promises under 0.03 eV, or once they are under 0.35 eV/Å and two steps have gained under 0.03 eV.", "check_against_measurements": {"summary": "This method failed its comparison with measurements on such contacts. Against published barriers of 12 compound contacts on Si and Ge, half of them sputtered nitrides and most with one reading, it was 0.30 eV off (root mean square). The difference between two contacts was 0.36 eV off, which is worse than the 0.26 eV of predicting none, and had the right sign in only 7 of 18 pairs that differ by 0.2 eV or more. Three of the nitrides, including the worst miss, had an amorphous layer at the interface, which the calculation lacks, but it fails without them too. SiGe and interface energies are unchecked. So these values are this method's, and aren't known to be a real contact's.", "properties": {}}, "notes": ["every interface is clean and at 0 K; the search lets the outer 3 to 4 Å of each crystal mix, which for a reactive metal can take up most or all of the contact, as that may be only 11 Å thick", "the search is short and can miss the lowest arrangement, and the barriers have no image lowering or band bending", "the k-mesh is shifted to leave out the zone's centre, so states at a band's very edge aren't sampled; a negative barrier means that the Fermi level lies in the band, and its size is rough", "VASP supplied the band edges' small steps from the k-mesh to the true extrema, and the spin–orbit shift"], "caution": "Some of these results are doubtful; see the notes after them.", "electron_barrier_eV": 0.42, "hole_barrier_eV": 0.7, "hse06_band_gap_eV": 1.12, "interface_energy_J_per_m2": 0.25, "interface_energy_with_no_reservoir_J_per_m2": 0.33, "values_are": "means over the cells", "cells_without_a_result": 0, "barrier_standard_error_eV": 0.24, "barrier_standard_error_is": "from the difference between a cell's two interfaces", "chemical_potentials_against_the_elements_eV": {"Si": 0.0, "Ti": -0.12, "Cr": -0.06}, "cells": [{"contact_face": "(10-11)", "contact_strains_percent": [3.5, -5.9], "area_angstrom2": 83.7, "formula": "Cr53Si100Ti34", "electron_barrier_eV": 0.42, "hole_barrier_eV": 0.7, "interface_energy_J_per_m2": 0.25, "rough_electron_barriers_at_the_semiconductors_upper_and_lower_faces_from_the_field_in_its_middle_eV": [0.18, 0.66], "depth_of_the_deepest_atom_whose_bonding_differs_from_the_bulks_angstrom": 5.7, "k_mesh": [4, 4, 1], "largest_force_eV_per_angstrom": 0.058, "relaxation_settled": true, "thickest_mixed_layer_angstrom": 3.3, "contact_atoms": 87, "contact_atoms_over_3.6_angstrom_from_the_semiconductors": 53, "structure_from_the_learned_potential": {"lattice_angstrom": [[7.693, 5.44, 0.0], [-7.693, 5.44, 0.0], [1.089, -0.494, 36.373]], "species": ["Cr", "Cr", "Cr", "Cr", "Cr", "Cr", "Cr", "Cr", "Cr", "Cr", "Ti", "Ti", "Ti", "Si", "Ti", "Cr", "Ti", "Cr", "Cr", "Cr", "Cr", "Ti", "Ti", "Ti", "Si", "Si", "Si", "Si", "Si", "Ti", "Si", "Si", "Si", "Si", "Si", "Si", "Si", "Si", "Si", "Si", "Si", "Si", "Si", "Si", "Si", "Si", "Si", "Si", "Si", "Si", "Si", "Si", "Si", "Si", "Si", "Si", "Si", "Si", "Si", "Si", "Si", "Si", "Si", "Si", "Si", "Si", "Si", "Si", "Si", "Si", "Si", "Si", "Si", "Si", "Si", "Si", "Si", "Si", "Si", "Si", "Si", "Si", "Si", "Si", "Si", "Si", "Si", "Si", "Si", "Si", "Si", "Si", "Si", "Si", "Si", "Si", "Si", "Si", "Si", "Si", "Si", "Si", "Si", "Si", "Si", "Si", "Si", "Si", "Si", "Si", "Si", "Si", "Si", "Ti", "Ti", "Si", "Si", "Si", "Si", "Si", "Si", "Si", "Si", "Si", "Si", "Ti", "Cr", "Ti", "Si", "Ti", "Cr", "Cr", "Cr", "Cr", "Ti", "Cr", "Ti", "Ti", "Ti", "Cr", "Cr", "Cr", "Cr", "Cr", "Cr", "Cr", "Cr", "Cr", "Cr", "Ti", "Ti", "Ti", "Ti", "Cr", "Cr", "Cr", "Cr", "Cr", "Cr", "Ti", "Ti", "Ti", "Ti", "Cr", "Cr", "Cr", "Cr", "Cr", "Cr", "Cr", "Cr", "Cr", "Cr", "Ti", "Ti", "Ti", "Ti", "Cr", "Cr", "Cr", "Cr", "Cr", "Cr", "Ti", "Ti", "Ti", "Ti"], "cartesian_positions_angstrom": [[4.372, 6.753, -15.658], [2.485, 8.139, -15.579], [6.343, 5.321, -15.594], [0.493, 9.431, -15.535], [-0.988, 2.223, -15.305], [-4.826, 4.907, -15.237], [-4.478, 7.166, -14.955], [1.35, 3.109, -14.968], [-0.612, 4.494, -14.872], [-2.492, 5.81, -14.841], [3.841, 4.274, -14.471], [-0.032, 7.009, -14.248], [0.785, 0.63, -14.008], [2.819, 6.642, -13.814], [-3.078, 3.328, -13.789], [-1.183, 9.411, -13.57], [5.626, 6.287, -13.197], [1.426, 4.735, -13.153], [-2.665, 7.579, -13.142], [-0.301, 2.898, -13.132], [-4.186, 5.63, -13.023], [1.77, 8.988, -12.954], [2.396, 2.47, -12.421], [-1.356, 5.299, -12.159], [4.315, 4.281, -11.931], [1.139, 6.644, -11.826], [-0.013, 10.561, -11.816], [-0.706, 8.083, -11.697], [-1.87, 2.751, -11.393], [3.587, 6.87, -11.374], [-3.894, 4.054, -11.238], [0.569, 3.673, -11.064], [-3.744, 6.487, -10.818], [-1.694, 7.022, -9.802], [1.78, 1.829, -9.774], [3.954, 5.203, -9.592], [0.052, 0.216, -9.574], [-0.034, 5.314, -9.466], [5.718, 6.833, -9.442], [1.935, 6.6, -9.462], [-3.872, 4.23, -7.955], [0.067, 9.557, -7.757], [-1.838, 8.152, -7.715], [1.998, 8.2, -7.715], [1.918, 2.761, -7.643], [3.894, 4.007, -7.624], [-2.061, 2.796, -7.588], [-0.072, 4.034, -7.535], [1.934, 6.824, -5.783], [-1.932, 6.788, -5.78], [-1.928, 1.355, -5.744], [1.945, 1.338, -5.768], [-3.85, 5.39, -5.859], [0.01, -0.001, -5.787], [0.003, 5.477, -5.716], [3.854, 5.452, -5.756], [-3.846, 4.08, -3.846], [0.0, 9.519, -3.846], [0.0, 4.08, -3.846], [3.846, 4.08, -3.846], [-1.923, 8.159, -3.846], [1.923, 2.72, -3.846], [1.923, 8.159, -3.846], [-1.923, 2.72, -3.846], [-1.923, 6.8, -1.923], [1.923, 1.36, -1.923], [1.923, 6.8, -1.923], [-1.923, 1.36, -1.923], [-7.693, 5.44, -1.923], [3.846, 5.44, -1.923], [-3.846, 5.44, -1.923], [0.0, 5.44, -1.923], [0.0, 9.519, 0.0], [3.846, 4.08, 0.0], [-3.846, 4.08, 0.0], [0.0, 4.08, 0.0], [1.923, 2.72, 0.0], [-1.923, 2.72, 0.0], [-1.923, 8.159, 0.0], [1.923, 8.159, 0.0], [1.923, 1.36, 1.923], [-1.923, 1.36, 1.923], [-1.923, 6.8, 1.923], [1.923, 6.8, 1.923], [3.846, 5.44, 1.923], [0.0, 5.44, 1.923], [-7.693, 5.44, 1.923], [-3.846, 5.44, 1.923], [3.846, 4.08, 3.846], [0.0, 4.08, 3.846], [0.0, 9.519, 3.846], [-3.846, 4.08, 3.846], [-1.923, 2.72, 3.846], [1.923, 8.159, 3.846], [1.923, 2.72, 3.846], [-1.923, 8.159, 3.846], [-1.915, 1.375, 5.843], [1.85, 6.847, 5.775], [1.911, 1.335, 5.804], [-1.916, 6.826, 5.75], [-0.038, 5.452, 5.778], [-3.806, 5.387, 5.77], [3.773, 5.52, 5.71], [0.007, 0.002, 5.776], [0.741, 3.172, 7.086], [3.877, 3.905, 7.381], [-1.677, 8.407, 7.483], [1.941, 8.229, 7.714], [-3.681, 3.892, 7.615], [-1.476, 2.723, 7.897], [-0.976, 5.105, 7.999], [0.158, 9.839, 7.88], [-4.753, 7.216, 8.012], [1.648, 5.398, 8.125], [4.298, 6.641, 8.322], [1.164, 2.802, 9.341], [-3.118, 5.42, 9.314], [-2.259, 7.995, 9.668], [3.474, 4.179, 9.719], [5.719, 5.054, 9.88], [0.06, 6.069, 9.976], [2.069, 7.36, 10.0], [0.523, 0.244, 10.066], [-5.268, 4.362, 10.305], [-1.966, 2.186, 10.389], [-4.654, 7.018, 10.655], [1.742, 4.142, 11.225], [-0.109, 8.726, 11.26], [-0.85, 4.28, 11.363], [3.793, 6.161, 11.405], [-1.852, 6.506, 11.341], [0.303, 2.162, 11.504], [-3.379, 4.67, 11.663], [6.587, 5.764, 11.929], [4.693, 3.584, 12.049], [2.694, 8.379, 12.14], [0.858, 6.289, 12.385], [-6.056, 5.361, 12.666], [-2.199, 2.615, 12.942], [2.261, 2.488, 13.191], [-3.567, 6.569, 13.248], [0.344, 3.828, 13.405], [-1.575, 5.199, 13.457], [2.632, 4.719, 13.553], [-1.255, 7.464, 13.571], [-0.853, 9.739, 13.804], [4.988, 5.609, 13.883], [1.096, 8.384, 13.918], [3.009, 7.006, 13.966], [-0.142, 1.384, 14.423], [-4.028, 4.146, 14.482], [4.403, 3.219, 15.014], [0.561, 5.942, 15.166], [-5.091, 6.492, 15.103], [-1.228, 3.774, 15.227], [4.892, 7.366, 15.516], [1.042, 10.113, 15.449], [3.332, 5.556, 15.823], [-0.528, 8.296, 15.8], [1.554, 3.395, 15.876], [-2.335, 6.154, 15.904], [6.122, 5.207, 16.47], [2.264, 7.939, 16.522], [0.974, 0.976, 17.037], [-2.867, 3.716, 17.088], [-0.897, 2.33, 17.067], [-4.754, 5.05, 17.062], [-0.537, 4.616, 17.419], [-4.399, 7.319, 17.347], [3.648, 4.149, 17.654], [-0.205, 6.87, 17.702], [1.772, 5.496, 17.7], [-2.082, 8.215, 17.661], [4.306, 6.707, 18.218], [0.452, 9.406, 18.223], [1.224, 3.074, 18.843], [-2.622, 5.782, 18.868], [-0.581, 0.92, 18.864], [-4.444, 3.642, 18.885], [1.676, 7.235, 19.288], [5.538, 4.518, 19.225], [0.144, 5.396, 19.674], [3.976, 2.682, 19.58], [-1.665, 3.267, 19.661], [-5.516, 5.965, 19.594], [2.911, 5.067, 20.299], [-0.943, 7.737, 20.329]]}, "structure_relaxed_in_r2scan": {"lattice_angstrom": [[7.693, 5.44, 0.0], [-7.693, 5.44, 0.0], [1.179, -0.526, 36.384]], "species": ["Cr", "Cr", "Cr", "Cr", "Cr", "Cr", "Cr", "Cr", "Cr", "Cr", "Ti", "Ti", "Ti", "Si", "Ti", "Cr", "Ti", "Cr", "Cr", "Cr", "Cr", "Ti", "Ti", "Ti", "Si", "Si", "Si", "Si", "Si", "Ti", "Si", "Si", "Si", "Si", "Si", "Si", "Si", "Si", "Si", "Si", "Si", "Si", "Si", "Si", "Si", "Si", "Si", "Si", "Si", "Si", "Si", "Si", "Si", "Si", "Si", "Si", "Si", "Si", "Si", "Si", "Si", "Si", "Si", "Si", "Si", "Si", "Si", "Si", "Si", "Si", "Si", "Si", "Si", "Si", "Si", "Si", "Si", "Si", "Si", "Si", "Si", "Si", "Si", "Si", "Si", "Si", "Si", "Si", "Si", "Si", "Si", "Si", "Si", "Si", "Si", "Si", "Si", "Si", "Si", "Si", "Si", "Si", "Si", "Si", "Si", "Si", "Si", "Si", "Si", "Si", "Si", "Si", "Si", "Ti", "Ti", "Si", "Si", "Si", "Si", "Si", "Si", "Si", "Si", "Si", "Si", "Ti", "Cr", "Ti", "Si", "Ti", "Cr", "Cr", "Cr", "Cr", "Ti", "Cr", "Ti", "Ti", "Ti", "Cr", "Cr", "Cr", "Cr", "Cr", "Cr", "Cr", "Cr", "Cr", "Cr", "Ti", "Ti", "Ti", "Ti", "Cr", "Cr", "Cr", "Cr", "Cr", "Cr", "Ti", "Ti", "Ti", "Ti", "Cr", "Cr", "Cr", "Cr", "Cr", "Cr", "Cr", "Cr", "Cr", "Cr", "Ti", "Ti", "Ti", "Ti", "Cr", "Cr", "Cr", "Cr", "Cr", "Cr", "Ti", "Ti", "Ti", "Ti"], "cartesian_positions_angstrom": [[4.348, 6.751, -15.655], [2.445, 8.141, -15.572], [6.306, 5.327, -15.609], [0.461, 9.429, -15.544], [-1.011, 2.221, -15.319], [-4.837, 4.913, -15.254], [-4.506, 7.184, -14.966], [1.322, 3.092, -14.964], [-0.624, 4.478, -14.886], [-2.522, 5.825, -14.842], [3.811, 4.284, -14.455], [-0.067, 7.015, -14.27], [0.782, 0.626, -14.058], [2.775, 6.657, -13.8], [-3.072, 3.318, -13.801], [-1.191, 9.403, -13.566], [5.6, 6.267, -13.241], [1.417, 4.698, -13.16], [-2.672, 7.559, -13.166], [-0.279, 2.827, -13.103], [-4.192, 5.616, -13.004], [1.75, 9.02, -12.977], [2.39, 2.452, -12.448], [-1.356, 5.276, -12.192], [4.339, 4.274, -11.925], [1.137, 6.626, -11.852], [-0.017, 10.706, -11.862], [-0.724, 8.028, -11.711], [-1.89, 2.727, -11.406], [3.586, 6.851, -11.396], [-3.899, 4.023, -11.247], [0.604, 3.685, -11.06], [-3.748, 6.505, -10.834], [-1.701, 7.018, -9.774], [1.786, 1.864, -9.767], [3.994, 5.175, -9.599], [0.08, 0.21, -9.582], [-0.037, 5.3, -9.446], [5.742, 6.832, -9.451], [1.938, 6.578, -9.488], [-3.862, 4.226, -7.947], [0.067, 9.542, -7.759], [-1.851, 8.159, -7.686], [2.003, 8.188, -7.735], [1.919, 2.771, -7.627], [3.888, 4.021, -7.602], [-2.053, 2.776, -7.584], [-0.073, 4.028, -7.514], [1.934, 6.83, -5.793], [-1.935, 6.781, -5.766], [-1.924, 1.35, -5.741], [1.947, 1.335, -5.765], [-3.85, 5.386, -5.854], [0.014, -0.006, -5.792], [0.005, 5.48, -5.71], [3.854, 5.46, -5.744], [-3.846, 4.08, -3.846], [0.0, 9.519, -3.846], [0.0, 4.08, -3.846], [3.846, 4.08, -3.846], [-1.923, 8.159, -3.846], [1.923, 2.72, -3.846], [1.923, 8.159, -3.846], [-1.923, 2.72, -3.846], [-1.923, 6.8, -1.923], [1.923, 1.36, -1.923], [1.923, 6.8, -1.923], [-1.923, 1.36, -1.923], [-7.693, 5.44, -1.923], [3.846, 5.44, -1.923], [-3.846, 5.44, -1.923], [0.0, 5.44, -1.923], [0.0, 9.519, 0.0], [3.846, 4.08, 0.0], [-3.846, 4.08, 0.0], [0.0, 4.08, 0.0], [1.923, 2.72, 0.0], [-1.923, 2.72, 0.0], [-1.923, 8.159, 0.0], [1.923, 8.159, 0.0], [1.923, 1.36, 1.923], [-1.923, 1.36, 1.923], [-1.923, 6.8, 1.923], [1.923, 6.8, 1.923], [3.846, 5.44, 1.923], [0.0, 5.44, 1.923], [-7.693, 5.44, 1.923], [-3.846, 5.44, 1.923], [3.846, 4.08, 3.846], [0.0, 4.08, 3.846], [0.0, 9.519, 3.846], [-3.846, 4.08, 3.846], [-1.923, 2.72, 3.846], [1.923, 8.159, 3.846], [1.923, 2.72, 3.846], [-1.923, 8.159, 3.846], [-1.901, 1.349, 5.811], [1.824, 6.884, 5.8], [1.93, 1.354, 5.794], [-1.905, 6.837, 5.744], [-0.043, 5.443, 5.796], [-3.801, 5.411, 5.761], [3.743, 5.509, 5.764], [0.031, 0.014, 5.74], [0.829, 3.12, 7.117], [3.773, 3.804, 7.379], [-1.731, 8.433, 7.477], [1.941, 8.297, 7.738], [-3.664, 3.893, 7.582], [-1.479, 2.699, 7.774], [-0.909, 5.035, 8.016], [0.121, 9.868, 7.842], [-4.689, 7.073, 8.12], [1.706, 5.388, 8.104], [4.323, 6.636, 8.364], [1.19, 2.713, 9.376], [-3.083, 5.385, 9.333], [-2.255, 8.004, 9.68], [3.457, 4.16, 9.724], [5.711, 5.012, 9.897], [0.012, 6.153, 9.931], [2.071, 7.351, 9.976], [0.504, 0.234, 10.052], [-5.298, 4.351, 10.298], [-2.017, 2.199, 10.403], [-4.609, 7.013, 10.703], [1.737, 4.116, 11.24], [-0.134, 8.74, 11.345], [-0.848, 4.306, 11.359], [3.772, 6.122, 11.407], [-1.845, 6.515, 11.359], [0.261, 2.153, 11.51], [-3.396, 4.664, 11.68], [6.565, 5.785, 11.95], [4.681, 3.569, 12.091], [2.698, 8.362, 12.126], [0.846, 6.293, 12.36], [-6.067, 5.361, 12.686], [-2.201, 2.627, 12.942], [2.264, 2.463, 13.21], [-3.558, 6.544, 13.266], [0.342, 3.832, 13.401], [-1.577, 5.208, 13.46], [2.607, 4.698, 13.56], [-1.251, 7.461, 13.59], [-0.865, 9.757, 13.823], [4.963, 5.617, 13.904], [1.103, 8.375, 13.918], [3.005, 6.992, 13.958], [-0.148, 1.388, 14.429], [-4.017, 4.135, 14.491], [4.406, 3.212, 15.033], [0.565, 5.937, 15.152], [-5.091, 6.481, 15.106], [-1.226, 3.76, 15.234], [4.905, 7.374, 15.525], [1.046, 10.108, 15.448], [3.343, 5.554, 15.832], [-0.507, 8.298, 15.806], [1.563, 3.401, 15.88], [-2.323, 6.149, 15.915], [6.135, 5.196, 16.478], [2.278, 7.929, 16.527], [1.0, 0.961, 17.036], [-2.844, 3.698, 17.098], [-0.864, 2.312, 17.08], [-4.729, 5.03, 17.06], [-0.515, 4.61, 17.421], [-4.381, 7.306, 17.348], [3.664, 4.144, 17.661], [-0.186, 6.87, 17.69], [1.795, 5.488, 17.705], [-2.061, 8.205, 17.669], [4.341, 6.688, 18.229], [0.485, 9.384, 18.219], [1.264, 3.054, 18.845], [-2.588, 5.765, 18.859], [-0.538, 0.888, 18.859], [-4.403, 3.605, 18.892], [1.714, 7.211, 19.293], [5.572, 4.489, 19.24], [0.187, 5.385, 19.671], [4.024, 2.674, 19.574], [-1.608, 3.244, 19.675], [-5.462, 5.944, 19.582], [2.952, 5.041, 20.314], [-0.896, 7.721, 20.333]]}}], "notes_on_the_results": {"notes": ["in its cell the two crystals have mixed, so the interface isn't abrupt: the barrier there is that of the mixed layer found, and not of the contact's own crystal and face, and the interface energy includes the heat of that reaction, as far as this thin cell and short search let it go", "the search could add or remove atoms at the chemical potentials given, as if from a reservoir, and the interface energy includes what that gained; had the two crystals been their only source, with pure elements left over, the same cells would give 0.33 J/m², or less if those elements reacted in turn"]}, "run_times": ["structure search with the learned potential PET-MAD (187 atoms): 1,205 s on 16 vCPUs (AMD EPYC).", "r²SCAN relaxation in our DFT code (187 atoms): 234 s on 16 vCPUs (AMD EPYC).", "r²SCAN single point in our DFT code (187 atoms): 1,924 s on 16 vCPUs (AMD EPYC)."]}